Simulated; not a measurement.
{"formula": "SrAu3Zn", "space_group": "I4mm", "property": "electric field gradients and quadrupole couplings", "method": {"name": "r²SCAN", "program": "dft", "known_error": "These runs use's own PAW data, which differ from the ground state's."}, "notes": ["The gradients are for atoms at rest. Vzz is the tensor's principal value of largest size. A coupling is the size of eQVzz/h, for the isotope's tabulated quadrupole moment Q (Stone, IAEA, INDC(NDS)-0833, 2021). A site's number counts its element's sites in the structure's order.", "Spin–orbit coupling is left out, which can move the gradients at and beside Au. In our tests it moved some heavy elements' by next to nothing, and Bi's in Bi₂Se₃ by over half."], "caution": "Some of these results are doubtful; see the notes after them.", "values": {"sites": {"Sr": {"Vzz_1e21_V_per_m2": -0.24, "asymmetry": 0.0, "isotope": "87Sr", "quadrupole_coupling_size_MHz": 1.79, "highest_NQR_line_MHz": 0.298}, "Au1": {"Vzz_1e21_V_per_m2": -11.0, "asymmetry": 0.0, "Vzz_axis": "along c (towards a neighbouring Zn)", "isotope": "197Au", "quadrupole_coupling_size_MHz": 145, "highest_NQR_line_MHz": 72.5}, "Au2": {"Vzz_1e21_V_per_m2": 14.3, "asymmetry": 0.09, "Vzz_axis": "along c", "isotope": "197Au", "quadrupole_coupling_size_MHz": 189, "highest_NQR_line_MHz": 94.8}, "Zn": {"Vzz_1e21_V_per_m2": -2.83, "asymmetry": 0.0, "isotope": "67Zn", "quadrupole_coupling_size_MHz": 8.34, "highest_NQR_line_MHz": 2.5}}}, "structure": {"cell": {"a": 4.623, "c": 10.344}, "sites": [["Sr", "2a", 0, 0, 0], ["Au", "2a", 0, 0, 0.3986], ["Au", "4b", 0, 0.5, 0.2435], ["Zn", "2a", 0, 0, 0.6371]], "relaxed_in": "r²SCAN", "starting_structure": "a calculated one from the Alexandria database"}, "ground_state": {"method": "r²SCAN", "program": "dft", "energy_above_hull_meV_per_atom": 56, "magnetic_order": "none"}, "notes_on_the_results": {"notes": ["By Löwdin's projections in the DFT code, Au1's d orbitals hold 9.76 electrons, and dxy + dx²−y² − (dxz + dyz)/2 − dz² is +0.02, with z along the axis of Vzz; Au2's d orbitals hold 9.77 electrons, and dxy + dx²−y² − (dxz + dyz)/2 − dz² is 0.00, with z along the axis of Vzz. These counts move charge from anions to cations, so they compare only between sites with like neighbours, and to about 0.03 electron. A positive imbalance makes Vzz more positive, but uneven p orbitals, which aren't counted, often outweigh it.", "The gradient at Au1 and Au2 is less sure than the known error says. Those of linear gold(I) were 11 to 38% too small, and those of square-planar gold(III) up to 1.9 mm/s off, most of all where the measured one is near zero.", "At Sr and Zn, a coarser mesh of k-points may change the gradient by up to a quarter, or by 0.04 × 10²¹ V/m² where it is small."]}, "run_times": {"this_property": ["r²SCAN single point with electric field gradients (5 atoms, 3,888 k-points): 82 s on 4 vCPUs (Intel Xeon).", "r²SCAN single point with electric field gradients on a coarser k-mesh as a check (5 atoms, 1,600 k-points): 16 s on 4 vCPUs (Intel Xeon).", "r²SCAN single point (5 atoms, 864 k-points): 30 s on 4 vCPUs (AMD EPYC).", "Together these used 8.5 vCPU-minutes."]}}